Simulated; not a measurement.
{"formula": "Cs2KPaF8", "space_group": "I-4m2", "property": "band gap", "method": {"name": "HSE06, without phonons or spin–orbit coupling, but for the values that name the coupling", "program": "dft", "known_error": "In our three tests on gaps that end in an empty f level, HSE06 without spin–orbit coupling lay 0 to 1.1 eV above the measured optical gap."}, "notes": ["The change that spin–orbit coupling makes to the gap is from HSE06 made self-consistent with it.", "Coordinates of k are in the reciprocal axes of the conventional cell.", "The remaining notes are on the crystal's structure and ground state.", "Few compounds of Pa have been made, so a missing competing phase is likelier than usual."], "values": {"band_gap_eV": 6.73, "gap_type": "direct", "valence_top_at": "zone-boundary point k = (0.5, 0, 0.5)", "conduction_bottom_at": "zone-boundary point k = (0.5, 0, 0.5)", "least_direct_gap_eV": 6.73, "band_gap_with_spin_orbit_eV": 6.52, "least_direct_gap_with_spin_orbit_eV": 6.52}, "structure": {"cell": {"a": 6.439, "c": 12.001}, "sites": [["Cs", "2a", 0, 0, 0], ["Cs", "2c", 0, 0.5, 0.25], ["K", "2b", 0, 0, 0.5], ["Pa", "2d", 0, 0.5, 0.75], ["F", "16j", 0.194, 0.2965, 0.6432]], "relaxed_in": "r²SCAN", "starting_structure": "a calculated one from the Alexandria database"}, "ground_state": {"method": "r²SCAN", "program": "dft", "energy_above_hull_meV_per_atom": 20, "band_gap_eV": 5.06, "band_gap_with_spin_orbit_eV": 4.83, "magnetic_order": "none"}, "notes_on_the_results": {"notes": ["The valence bands are as high at the zone-boundary point k = (0.5, 0.5, 0), to within 0.01 eV.", "The conduction bands are as low at Γ, to within 0.01 eV."]}, "run_times": {"this_property": ["HSE06 single point with band energies, 2 runs (12 atoms): 25 s (16 k-points, bands at 2 k-points) and 78 s (3×3×3 k-mesh, bands at 7 k-points) on 16 vCPUs (Intel Xeon).", "HSE06+SOC single point with band energies (12 atoms, 16 k-points, bands at 2 k-points): 3.3 min on 16 vCPUs (Intel Xeon).", "Together these used 80 vCPU-minutes."]}}